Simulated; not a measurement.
{"formula": "LaTaO4", "space_group": "Cmc2_1", "property": "elastic stiffness", "method": {"name": "r²SCAN, from the stresses under strains of about 1% with the atoms relaxed, at 0 K", "program": "dft", "known_error": "In our tests of r²SCAN on semiconductors and insulators without moments, the bulk modulus was typically 6% from the measured one (167 crystals), and the shear modulus 4%, mostly too high (57)."}, "notes": ["The constants are the independent ones, in Voigt's notation, with x along a and y in the plane of a and b.", "The first three moduli are a polycrystal's, as Hill's means of Reuss's and Voigt's bounds, and they give the sound speeds and the Debye temperature. The hydrostatic bulk modulus is a single crystal's, in the limit of zero pressure. The minimum conductivity is Cahill's estimate of what vibrations alone would carry in the same solid fully disordered, at high temperature, and isn't the crystal's.", "An elastically stable crystal can still have unstable vibrations.", "The values leave out spin–orbit coupling.", "The remaining notes are on the crystal's structure and ground state.", "In a wide-gap oxide of Ti, V, Nb, Ta, Mo or W, the gap in r²SCAN is typically 0 to 15% below the measured edge of absorption, by our tests."], "values": {"bulk_modulus_GPa": 140, "shear_modulus_GPa": 71.7, "young_modulus_GPa": 184, "poisson_ratio": 0.28, "elastically_stable": true, "elastic_constants_GPa": {"C11": 409, "C12": 68.1, "C13": 143, "C22": 152, "C23": 86.4, "C33": 227, "C44": 58.3, "C55": 105, "C66": 57.9}, "density_g_per_cm3": 7.76, "hydrostatic_bulk_modulus_GPa": 127, "bulk_modulus_bounds_GPa": [127, 154], "shear_modulus_bounds_GPa": [66.5, 77.0], "universal_anisotropy_index": 1.0, "bulk_over_shear_modulus": 1.96, "young_moduli_along_x_y_z_GPa": [317, 119, 149], "linear_compressibilities_along_x_y_z_per_TPa": [0.94, 5.07, 1.88], "longitudinal_sound_speed_km_per_s": 5.51, "transverse_sound_speed_km_per_s": 3.04, "mean_sound_speed_km_per_s": 3.39, "debye_temperature_K": 422, "minimum_lattice_thermal_conductivity_W_per_m_K": 1.1}, "structure": {"cell": {"a": 3.952, "b": 14.714, "c": 5.648}, "sites": [["La", "4a", 0, 0.1712, 0], ["Ta", "4a", 0, 0.4149, 0.047], ["O", "4a", 0, 0.0865, 0.5798], ["O", "4a", 0, 0.301, 0.2534], ["O", "4a", 0, 0.3368, 0.78], ["O", "4a", 0, 0.4693, 0.3898]], "relaxed_in": "r²SCAN", "starting_structure": "a measured one from the Crystallography Open Database"}, "ground_state": {"method": "r²SCAN", "program": "dft", "energy_above_hull_meV_per_atom": 0, "magnetic_order": "none"}, "run_times": {"this_property": ["r²SCAN relaxation in a fixed cell for the elastic constants, 7 runs (12 atoms, 135 k-points): from 20 s (3 steps) to 47 s (7 steps) on 16 vCPUs, summing to 4.1 min."]}}